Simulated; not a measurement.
{"formula": "BaSrZn2", "space_group": "R3m", "property": "magnetic moments under pressure", "method": {"name": "r²SCAN+rVV10, from cells of slightly less and more volume with the shape and atoms relaxed, at 0 K", "program": "dft", "known_error": "In our tests of r²SCAN on three strongly magnetic metals, the net moment's fall with pressure was within 12% of the measured one in two of them, but three times too small in YFe₂, and in 29 crystals whose d ln m/d ln V was 1 or more, another meta-GGA found no magnetic order in half, and typically differed by a factor of two in the rest."}, "notes": ["Its molecules, chains or layers are only weakly bound to one another, so the modulus, and any slope per GPa, is rough."], "caution": "Some of these results are doubtful; see the notes after them.", "structure": {"cell": {"a": 4.552, "c": 24.293}, "sites": [["Ba", "3a", 0, 0, 0], ["Sr", "3a", 0, 0, 0.171], ["Zn", "3a", 0, 0, 0.4229], ["Zn", "3a", 0, 0, 0.7567]], "relaxed_in": "r²SCAN+rVV10", "starting_structure": "a calculated one from the Alexandria database"}, "values": {"log_moment_slope_with_log_volume": null, "hydrostatic_bulk_modulus_GPa": 15.4}, "ground_state": {"method": "r²SCAN+rVV10", "program": "dft", "energy_above_hull_meV_per_atom": 0, "magnetic_order": "ferromagnetic", "kind_of_order_is_decided_in_this_method": false}, "notes_on_the_results": {"notes": ["With 2% less and more volume (steps of 0.02 in ln V), and the shape and atoms relaxed, in the same magnetic order, the pressure changes by +0.32 and −0.29 GPa, which is a bulk modulus of 15.4 GPa. Each 1% of volume changes a by 0.16% and c by 0.67%.", "The integral of the spin density's size, which is 0.22 μB per atom, changes by +1.22% when squeezed and by −0.38% when stretched. Those make no single slope, as where the spin state changes. The squeezed side alone gives a d ln m/d ln V of −0.61 and the stretched side −0.19, and neither counts as a result.", "The remaining notes are on the crystal's structure and ground state.", "The magnetic order is undecided, since no order with opposed spins was tried. DFT often gives a metal weak moments that the real one lacks, so this one's may not be real."]}, "run_times": {"this_property": ["r²SCAN+rVV10 relaxation in a fixed cell, 7 runs (4 atoms, 1,728 k-points, spin-polarised): from 31 s (1 step) to 75 s (4 steps) on 16 vCPUs (AMD EPYC), summing to 5.2 min."]}}